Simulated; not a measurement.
{"material": "amorphous Al₀.₅Ga₀.₅O₁.₀₉N₀.₂₇ on Ge", "family": "amorphous insulators on silicon, germanium and other cubic channels", "design": {"channel": "Ge", "host": "Al", "guest": "Ga", "share": 0.5, "nitrogen": 0.2}, "what": "one periodic stack of amorphous Al₀.₅Ga₀.₅O₁.₀₉N₀.₂₇ and Ge(001), with two interfaces", "formula": "Al34Ga34Ge88N22O85", "method": "A stack is periodic, with two abrupt interfaces on Ge(001), and has no native oxide, interlayer, hydrogen or fixed charge. The insulator has just enough extra anions to take the electrons of the faces' cut bonds. The insulator was melted and quenched between the faces by the learned potential PET-MAD, with every mass set to 25 u, under restraints that keep the channel whole, its back bonds free of anions, the anions apart and the film unpolarised. Then r²SCAN relaxed it for up to about eight steps at one k-point, with the channel's inner planes held, and lined up the two sides by the potentials at their atoms. The insulator's edges are medians over 6 cells of the glass alone, which PET-MAD quenched and r²SCAN relaxed. They are from PBE0 with 1/ε∞ of exact exchange, in one snapshot of PET-MAD's zero-point and 300 K vibrations. The channel's edges are HSE06's at r²SCAN's lattice, with the valence edge raised as spin–orbit coupling raises r²SCAN's. The code is our DFT code, but for the channel's lattice and spin–orbit shift and the glass's ε∞, which are VASP's.", "check_against_measurements": {"summary": "This method failed its check, against internal photoemission from one group on 12 channels and photoemission from seven groups on silicon. Between channels, a change in the insulator's conduction edge over the channel's valence edge was 0.68 eV off (root mean square), where 0.5 was allowed and predicting no change gives 0.70. A change of insulator was 0.69 eV off for electrons, against 0.64, and 0.87 for holes, against 0.92. Without silica, both were about twice as far off as predicting no change. Against internal photoemission, the conduction edges of insulators other than silica lay 0.5 eV too low on silicon, on average, and 0.5 eV too high on germanium. Barriers for holes were 0.7 eV too high on average, and Al₂O₃'s and HfO₂'s on silicon 0.9 to 2.3 eV too high. Nine of the alloy channels weren't compared, SiGe among them. The channel's gap, which the barrier for electrons subtracts, is unchecked, as are the density, the permittivity and the bonds.", "properties": {}}, "caveats": ["The potential feels no long-range field, and it sets where the ions near the interface end up, and so the interface's dipole. Melting eight pairs again in r²SCAN moved their mean barriers by up to 0.7 eV, and the standard errors leave that out.", "A stack has a gap if r²SCAN gives it over 0.3 eV at its one k-point. The others are averaged in, and the mean is unsound if they are the majority.", "By our own rule, a cell is partly crystallised if its cations' strongest Bragg peak is over half a perfect crystal's. Glassy ones have 0.15 to 0.4 of it, and some lie between.", "The hybrid's gaps of these glasses can miss those of real films by about 2 eV either way. Silica's is 9.9 eV against a measured 8.9 (Afanas'ev and Stesmans, 2000)."], "against_photoemission": "This very pair wasn't compared. In the check's Al₂O₃ on Ge, the insulator's conduction edge over the channel's valence edge is 0.58 eV above one group's measured value, and the barrier for holes is 0.48 eV above what follows from that group's gap of the insulator. Nitrogen moves the valence edge, and this design may miss by another amount.", "this_stack": {"electron_barrier_ev": 0.727, "hole_barrier_ev": 3.516, "r2scan_gap_at_one_k_point_ev": 0.618}, "mean_of_all_stacks": {"electron_barrier_ev": 0.91, "hole_barrier_ev": 3.332, "percent_with_a_gap": 70.0}, "partly_crystallised": false, "strongest_bragg_peak_of_the_cations": 0.156, "mean_atom_of_the_channel_faces": {"bonds_to_insulator_anions": 2.062, "bonds_to_insulator_cations": 0.25, "bonds_along_the_face": 0.0, "share_with_under_four_bonds": 0.0}, "largest_force_left_ev_angstrom": 0.087, "quench_ps": 14.4, "structure_from_learned_potential": {"lattice_angstrom": [[11.361, 0.0, 0.0], [0.0, 11.361, 0.0], [0.0, 0.0, 33.527]], "sites_fractional": [["Ge", 0.9845, 0.9698, 0.4287], ["Ge", 0.2902, 0.2435, 0.4233], ["Ge", 0.0698, 0.5387, 0.4287], ["Ge", 0.2594, 0.7535, 0.4176], ["Ge", 0.4762, 0.9486, 0.4299], ["Ge", 0.7798, 0.2702, 0.4275], ["Ge", 0.4863, 0.4761, 0.422], ["Ge", 0.769, 0.7649, 0.4295], ["Ge", 0.1408, 0.3699, 0.3857], ["Ge", 0.3924, 0.1055, 0.3814], ["Ge", 0.1219, 0.8739, 0.3802], ["Ge", 0.3827, 0.6225, 0.3789], ["Ge", 0.6332, 0.368, 0.3831], ["Ge", 0.8812, 0.1185, 0.3863], ["Ge", 0.6292, 0.8685, 0.3842], ["Ge", 0.8917, 0.6197, 0.3888], ["Ge", 0.0025, 0.2513, 0.3426], ["Ge", 0.2497, 0.0009, 0.3395], ["Ge", 0.9965, 0.7484, 0.3399], ["Ge", 0.252, 0.4968, 0.3391], ["Ge", 0.5035, 0.2467, 0.3399], ["Ge", 0.75, 0.0019, 0.3418], ["Ge", 0.5065, 0.7507, 0.3389], ["Ge", 0.7565, 0.5022, 0.3425], ["Ge", 0.125, 0.125, 0.2965], ["Ge", 0.375, 0.375, 0.2965], ["Ge", 0.125, 0.625, 0.2965], ["Ge", 0.375, 0.875, 0.2965], ["Ge", 0.625, 0.125, 0.2965], ["Ge", 0.875, 0.375, 0.2965], ["Ge", 0.625, 0.625, 0.2965], ["Ge", 0.875, 0.875, 0.2965], ["Ge", 0.0, 0.0, 0.2541], ["Ge", 0.25, 0.25, 0.2541], ["Ge", 0.0, 0.5, 0.2541], ["Ge", 0.25, 0.75, 0.2541], ["Ge", 0.5, 0.0, 0.2541], ["Ge", 0.75, 0.25, 0.2541], ["Ge", 0.5, 0.5, 0.2541], ["Ge", 0.75, 0.75, 0.2541], ["Ge", 0.125, 0.375, 0.2118], ["Ge", 0.375, 0.125, 0.2118], ["Ge", 0.125, 0.875, 0.2118], ["Ge", 0.375, 0.625, 0.2118], ["Ge", 0.625, 0.375, 0.2118], ["Ge", 0.875, 0.125, 0.2118], ["Ge", 0.625, 0.875, 0.2118], ["Ge", 0.875, 0.625, 0.2118], ["Ge", 0.0, 0.25, 0.1694], ["Ge", 0.25, 0.0, 0.1694], ["Ge", 0.0, 0.75, 0.1694], ["Ge", 0.25, 0.5, 0.1694], ["Ge", 0.5, 0.25, 0.1694], ["Ge", 0.75, 0.0, 0.1694], ["Ge", 0.5, 0.75, 0.1694], ["Ge", 0.75, 0.5, 0.1694], ["Ge", 0.125, 0.125, 0.1271], ["Ge", 0.375, 0.375, 0.1271], ["Ge", 0.125, 0.625, 0.1271], ["Ge", 0.375, 0.875, 0.1271], ["Ge", 0.625, 0.125, 0.1271], ["Ge", 0.875, 0.375, 0.1271], ["Ge", 0.625, 0.625, 0.1271], ["Ge", 0.875, 0.875, 0.1271], ["Ge", 0.0052, 0.9968, 0.0852], ["Ge", 0.2532, 0.2464, 0.084], ["Ge", 0.0054, 0.496, 0.0858], ["Ge", 0.2559, 0.7496, 0.0844], ["Ge", 0.5025, 0.0026, 0.081], ["Ge", 0.7497, 0.2502, 0.0817], ["Ge", 0.5022, 0.5084, 0.0845], ["Ge", 0.7544, 0.7422, 0.0829], ["Ge", 0.1293, 0.3753, 0.043], ["Ge", 0.3905, 0.1475, 0.0383], ["Ge", 0.135, 0.8782, 0.0433], ["Ge", 0.3965, 0.6482, 0.0412], ["Ge", 0.6271, 0.3913, 0.0406], ["Ge", 0.8922, 0.1266, 0.0416], ["Ge", 0.637, 0.8736, 0.0393], ["Ge", 0.8847, 0.6123, 0.0417], ["Ge", 0.0023, 0.2611, 0.9948], ["Ge", 0.2514, 0.0202, 0.0035], ["Ge", 0.9956, 0.7601, 0.0034], ["Ge", 0.266, 0.5083, 0.0092], ["Ge", 0.4771, 0.323, 0.9924], ["Ge", 0.7891, 0.9797, 0.0014], ["Ge", 0.5402, 0.7527, 0.9855], ["Ge", 0.7859, 0.4687, 0.9949], ["O", 0.7783, 0.6918, 0.8243], ["O", 0.197, 0.1443, 0.8288], ["N", 0.3703, 0.958, 0.8735], ["O", 0.667, 0.9088, 0.8698], ["Ga", 0.5953, 0.4968, 0.6926], ["O", 0.7284, 0.879, 0.5449], ["N", 0.5638, 0.2775, 0.9505], ["N", 0.3657, 0.4371, 0.9715], ["Ga", 0.7859, 0.5304, 0.8327], ["O", 0.7968, 0.5071, 0.5099], ["O", 0.2347, 0.9313, 0.5188], ["N", 0.3536, 0.8483, 0.447], ["Al", 0.6826, 0.0774, 0.7884], ["O", 0.3167, 0.9909, 0.7925], ["O", 0.1417, 0.0601, 0.9017], ["Ga", 0.2279, 0.2964, 0.8118], ["O", 0.1185, 0.4986, 0.5601], ["Al", 0.5418, 0.8459, 0.6537], ["O", 0.7112, 0.9338, 0.7716], ["Al", 0.09, 0.5222, 0.8583], ["O", 0.3457, 0.6963, 0.9369], ["N", 0.289, 0.8288, 0.5991], ["O", 0.4659, 0.2847, 0.5328], ["Al", 0.4025, 0.0765, 0.6787], ["Al", 0.2747, 0.4084, 0.9003], ["O", 0.7829, 0.738, 0.9058], ["N", 0.0922, 0.8369, 0.6736], ["Ga", 0.8279, 0.2227, 0.5318], ["N", 0.8049, 0.2731, 0.8985], ["Al", 0.434, 0.566, 0.9414], ["O", 0.5024, 0.8006, 0.7045], ["Ga", 0.405, 0.4324, 0.7611], ["Ga", 0.4092, 0.6695, 0.718], ["Al", 0.7771, 0.4933, 0.5646], ["O", 0.1273, 0.3722, 0.7742], ["Al", 0.7711, 0.3247, 0.7552], ["O", 0.551, 0.0932, 0.8979], ["Ga", 0.2566, 0.4936, 0.5928], ["Ga", 0.7228, 0.2315, 0.9439], ["O", 0.7969, 0.3339, 0.5707], ["O", 0.3989, 0.5744, 0.5818], ["O", 0.7063, 0.1808, 0.7503], ["O", 0.6882, 0.6122, 0.6689], ["Al", 0.3793, 0.8948, 0.4998], ["Al", 0.3489, 0.8573, 0.9234], ["N", 0.493, 0.5401, 0.7321], ["Ga", 0.4119, 0.3826, 0.495], ["O", 0.5283, 0.0634, 0.8014], ["N", 0.1119, 0.2789, 0.6901], ["O", 0.2748, 0.1109, 0.6483], ["N", 0.5793, 0.6251, 0.9556], ["Al", 0.0939, 0.9169, 0.8862], ["Ga", 0.7878, 0.0267, 0.6598], ["O", 0.0642, 0.7517, 0.5625], ["O", 0.9098, 0.86, 0.8161], ["Ga", 0.0117, 0.7064, 0.7023], ["O", 0.1012, 0.1272, 0.7534], ["Al", 0.3118, 0.2366, 0.5524], ["O", 0.4121, 0.4861, 0.896], ["O", 0.9111, 0.0891, 0.5446], ["N", 0.3939, 0.1003, 0.5681], ["N", 0.1209, 0.6206, 0.8135], ["O", 0.4546, 0.9691, 0.6445], ["O", 0.2684, 0.1524, 0.4652], ["O", 0.8602, 0.9772, 0.6136], ["O", 0.1721, 0.6495, 0.4454], ["Ga", 0.4145, 0.7409, 0.579], ["O", 0.1698, 0.5415, 0.9047], ["O", 0.2782, 0.5551, 0.7578], ["O", 0.5155, 0.8645, 0.9438], ["O", 0.8706, 0.8728, 0.4478], ["Ga", 0.2107, 0.7507, 0.6422], ["O", 0.9371, 0.4975, 0.8663], ["O", 0.6601, 0.5383, 0.8733], ["Al", 0.0416, 0.6164, 0.583], ["O", 0.4647, 0.7971, 0.5307], ["O", 0.9423, 0.0537, 0.6834], ["O", 0.1323, 0.8899, 0.7619], ["O", 0.0233, 0.7181, 0.9503], ["N", 0.6943, 0.8927, 0.6738], ["Al", 0.9014, 0.7986, 0.9327], ["O", 0.5511, 0.3016, 0.862], ["Al", 0.7018, 0.6089, 0.92], ["Al", 0.555, 0.5626, 0.6052], ["O", 0.0405, 0.2342, 0.6111], ["Ga", 0.1781, 0.2441, 0.638], ["Ga", 0.2093, 0.8911, 0.7131], ["O", 0.773, 0.2738, 0.4822], ["O", 0.3134, 0.0187, 0.7189], ["O", 0.1937, 0.3975, 0.853], ["O", 0.7456, 0.1246, 0.8309], ["Al", 0.8225, 0.556, 0.6415], ["Ga", 0.6171, 0.2069, 0.703], ["Ga", 0.6504, 0.5853, 0.5014], ["Ga", 0.8111, 0.7865, 0.7774], ["N", 0.3086, 0.2366, 0.9054], ["O", 0.9729, 0.3206, 0.5179], ["O", 0.0492, 0.289, 0.9429], ["Al", 0.1639, 0.1832, 0.9345], ["O", 0.306, 0.9542, 0.9612], ["Ga", 0.3172, 0.0062, 0.605], ["O", 0.6895, 0.1213, 0.5564], ["Ga", 0.0182, 0.9579, 0.6391], ["Ga", 0.4412, 0.3216, 0.6333], ["N", 0.7555, 0.39, 0.8059], ["N", 0.5181, 0.9758, 0.482], ["Ga", 0.7303, 0.2731, 0.8483], ["N", 0.3449, 0.2662, 0.7669], ["Al", 0.1766, 0.0686, 0.4952], ["O", 0.0384, 0.4863, 0.4782], ["Al", 0.4143, 0.0726, 0.7624], ["Al", 0.4844, 0.2334, 0.9053], ["Al", 0.9983, 0.1688, 0.7143], ["O", 0.7272, 0.053, 0.956], ["O", 0.702, 0.4736, 0.615], ["O", 0.157, 0.1358, 0.9841], ["O", 0.1568, 0.6044, 0.624], ["Al", 0.1792, 0.6728, 0.9365], ["O", 0.5248, 0.5077, 0.4766], ["Ga", 0.0503, 0.1251, 0.5725], ["N", 0.117, 0.9899, 0.5957], ["N", 0.8811, 0.8638, 0.9816], ["O", 0.5678, 0.2656, 0.6044], ["Ga", 0.528, 0.0002, 0.8523], ["O", 0.3671, 0.7513, 0.8178], ["O", 0.0482, 0.0285, 0.4711], ["Al", 0.7931, 0.0013, 0.5648], ["O", 0.9573, 0.7328, 0.7535], ["Ga", 0.2999, 0.6133, 0.8109], ["O", 0.4655, 0.2266, 0.6794], ["O", 0.6699, 0.3663, 0.714], ["O", 0.5282, 0.0554, 0.7222], ["O", 0.7243, 0.1799, 0.6595], ["Ga", 0.0518, 0.784, 0.7977], ["Al", 0.8921, 0.4087, 0.4828], ["Al", 0.8096, 0.8227, 0.8588], ["O", 0.174, 0.6095, 0.9852], ["Al", 0.1261, 0.5256, 0.7647], ["O", 0.1444, 0.9085, 0.8347], ["O", 0.8756, 0.3953, 0.4302], ["Al", 0.3063, 0.8828, 0.8303], ["O", 0.1677, 0.1686, 0.5363], ["Ga", 0.5242, 0.4595, 0.8563], ["Ga", 0.6283, 0.9667, 0.9221], ["N", 0.8142, 0.519, 0.9451], ["O", 0.5334, 0.7256, 0.619], ["O", 0.2801, 0.7412, 0.6965], ["O", 0.7173, 0.74, 0.7368], ["O", 0.8829, 0.4288, 0.6603], ["O", 0.9103, 0.2924, 0.7313], ["N", 0.2936, 0.3335, 0.6063], ["Ga", 0.6171, 0.8678, 0.5083], ["Ga", 0.9949, 0.4011, 0.6954], ["O", 0.6346, 0.5749, 0.5565], ["O", 0.8886, 0.6879, 0.6673], ["O", 0.4982, 0.472, 0.6467], ["O", 0.6782, 0.7297, 0.4756], ["O", 0.4152, 0.4891, 0.8157], ["Al", 0.1615, 0.8664, 0.5632], ["Al", 0.7536, 0.7413, 0.6868], ["Ga", 0.2018, 0.2621, 0.736], ["Al", 0.539, 0.17, 0.562], ["Ga", 0.7217, 0.303, 0.6187], ["Al", 0.1613, 0.0264, 0.7903], ["O", 0.8908, 0.5761, 0.5917], ["O", 0.0527, 0.5449, 0.7183], ["O", 0.9433, 0.8822, 0.8913], ["O", 0.8405, 0.3129, 0.9849], ["Al", 0.2726, 0.099, 0.8739], ["O", 0.2623, 0.3693, 0.52], ["Ga", 0.8838, 0.4072, 0.9112], ["N", 0.3869, 0.362, 0.4409], ["Al", 0.1078, 0.402, 0.5191], ["Ga", 0.6234, 0.8955, 0.7272], ["O", 0.1908, 0.8124, 0.9072]]}, "structure_after_r2scan": {"lattice_angstrom": [[11.361, 0.0, 0.0], [0.0, 11.361, 0.0], [0.0, 0.0, 33.527]], "sites_fractional": [["Ge", 0.9756, 0.9693, 0.4263], ["Ge", 0.2798, 0.2427, 0.4213], ["Ge", 0.0608, 0.537, 0.4269], ["Ge", 0.2512, 0.7506, 0.4156], ["Ge", 0.4674, 0.9479, 0.4281], ["Ge", 0.7712, 0.2712, 0.4243], ["Ge", 0.476, 0.4738, 0.4207], ["Ge", 0.7614, 0.764, 0.4272], ["Ge", 0.1332, 0.3688, 0.3852], ["Ge", 0.3858, 0.1051, 0.3812], ["Ge", 0.1154, 0.8721, 0.3794], ["Ge", 0.377, 0.621, 0.3784], ["Ge", 0.6246, 0.3695, 0.382], ["Ge", 0.8748, 0.1188, 0.385], ["Ge", 0.621, 0.867, 0.3834], ["Ge", 0.886, 0.619, 0.3884], ["Ge", 0.9992, 0.2502, 0.3414], ["Ge", 0.2464, 0.9983, 0.3388], ["Ge", 0.9927, 0.7462, 0.3388], ["Ge", 0.2487, 0.4937, 0.3386], ["Ge", 0.4993, 0.2439, 0.339], ["Ge", 0.746, 0.9991, 0.3408], ["Ge", 0.5022, 0.7472, 0.338], ["Ge", 0.7536, 0.5009, 0.3417], ["Ge", 0.125, 0.125, 0.2965], ["Ge", 0.375, 0.375, 0.2965], ["Ge", 0.125, 0.625, 0.2965], ["Ge", 0.375, 0.875, 0.2965], ["Ge", 0.625, 0.125, 0.2965], ["Ge", 0.875, 0.375, 0.2965], ["Ge", 0.625, 0.625, 0.2965], ["Ge", 0.875, 0.875, 0.2965], ["Ge", 0.0, 0.0, 0.2541], ["Ge", 0.25, 0.25, 0.2541], ["Ge", 0.0, 0.5, 0.2541], ["Ge", 0.25, 0.75, 0.2541], ["Ge", 0.5, 0.0, 0.2541], ["Ge", 0.75, 0.25, 0.2541], ["Ge", 0.5, 0.5, 0.2541], ["Ge", 0.75, 0.75, 0.2541], ["Ge", 0.125, 0.375, 0.2118], ["Ge", 0.375, 0.125, 0.2118], ["Ge", 0.125, 0.875, 0.2118], ["Ge", 0.375, 0.625, 0.2118], ["Ge", 0.625, 0.375, 0.2118], ["Ge", 0.875, 0.125, 0.2118], ["Ge", 0.625, 0.875, 0.2118], ["Ge", 0.875, 0.625, 0.2118], ["Ge", 0.0, 0.25, 0.1694], ["Ge", 0.25, 0.0, 0.1694], ["Ge", 0.0, 0.75, 0.1694], ["Ge", 0.25, 0.5, 0.1694], ["Ge", 0.5, 0.25, 0.1694], ["Ge", 0.75, 0.0, 0.1694], ["Ge", 0.5, 0.75, 0.1694], ["Ge", 0.75, 0.5, 0.1694], ["Ge", 0.125, 0.125, 0.1271], ["Ge", 0.375, 0.375, 0.1271], ["Ge", 0.125, 0.625, 0.1271], ["Ge", 0.375, 0.875, 0.1271], ["Ge", 0.625, 0.125, 0.1271], ["Ge", 0.875, 0.375, 0.1271], ["Ge", 0.625, 0.625, 0.1271], ["Ge", 0.875, 0.875, 0.1271], ["Ge", 0.0001, 0.0003, 0.0847], ["Ge", 0.2485, 0.2485, 0.084], ["Ge", 0.0008, 0.499, 0.0858], ["Ge", 0.25, 0.7541, 0.0844], ["Ge", 0.4982, 0.0055, 0.0814], ["Ge", 0.7451, 0.2526, 0.0817], ["Ge", 0.499, 0.5114, 0.0846], ["Ge", 0.7494, 0.7451, 0.0827], ["Ge", 0.1212, 0.3759, 0.0428], ["Ge", 0.3817, 0.1461, 0.0376], ["Ge", 0.1254, 0.878, 0.0419], ["Ge", 0.3867, 0.6474, 0.0413], ["Ge", 0.6172, 0.3904, 0.04], ["Ge", 0.8815, 0.1268, 0.0405], ["Ge", 0.6266, 0.8746, 0.0389], ["Ge", 0.8768, 0.6128, 0.0412], ["Ge", 0.9909, 0.2631, 0.9948], ["Ge", 0.2409, 0.0203, 0.0029], ["Ge", 0.9822, 0.762, 0.0027], ["Ge", 0.2548, 0.5101, 0.0095], ["Ge", 0.4646, 0.322, 0.9929], ["Ge", 0.7771, 0.9796, 0.0011], ["Ge", 0.5242, 0.7518, 0.9857], ["Ge", 0.7738, 0.4704, 0.9951], ["O", 0.7582, 0.6909, 0.8231], ["O", 0.1762, 0.1433, 0.8278], ["N", 0.3526, 0.9563, 0.8718], ["O", 0.6498, 0.9093, 0.8695], ["Ga", 0.5745, 0.4935, 0.6905], ["O", 0.7114, 0.8755, 0.5441], ["N", 0.5483, 0.2763, 0.9498], ["N", 0.3534, 0.4358, 0.9719], ["Ga", 0.7654, 0.5293, 0.8319], ["O", 0.7821, 0.5052, 0.5085], ["O", 0.2212, 0.9293, 0.517], ["N", 0.3432, 0.8489, 0.4448], ["Al", 0.6619, 0.076, 0.7873], ["O", 0.2959, 0.9907, 0.7911], ["O", 0.1248, 0.0594, 0.9009], ["Ga", 0.2063, 0.2947, 0.811], ["O", 0.1006, 0.4956, 0.5588], ["Al", 0.5211, 0.8421, 0.6522], ["O", 0.6908, 0.9326, 0.77], ["Al", 0.0699, 0.5227, 0.8574], ["O", 0.3292, 0.6958, 0.9359], ["N", 0.2698, 0.8259, 0.5973], ["O", 0.4477, 0.2804, 0.5309], ["Al", 0.3813, 0.0729, 0.6774], ["Al", 0.2554, 0.4084, 0.8987], ["O", 0.7662, 0.736, 0.9046], ["N", 0.0719, 0.8356, 0.6715], ["Ga", 0.8127, 0.2219, 0.5289], ["N", 0.7848, 0.2759, 0.8977], ["Al", 0.4174, 0.5651, 0.9416], ["O", 0.4826, 0.7959, 0.7032], ["Ga", 0.3852, 0.43, 0.7603], ["Ga", 0.3868, 0.6667, 0.7171], ["Al", 0.7593, 0.4901, 0.5629], ["O", 0.1072, 0.3703, 0.773], ["Al", 0.7493, 0.3224, 0.7537], ["O", 0.5337, 0.093, 0.8969], ["Ga", 0.2374, 0.4906, 0.5916], ["Ga", 0.7074, 0.2311, 0.944], ["O", 0.7772, 0.3303, 0.5683], ["O", 0.3797, 0.5712, 0.5799], ["O", 0.6838, 0.1789, 0.7489], ["O", 0.6697, 0.6081, 0.6676], ["Al", 0.3664, 0.8925, 0.4975], ["Al", 0.3329, 0.8565, 0.9225], ["N", 0.4706, 0.536, 0.7295], ["Ga", 0.3961, 0.3805, 0.4934], ["O", 0.5084, 0.0613, 0.8006], ["N", 0.0921, 0.2756, 0.6888], ["O", 0.2533, 0.1061, 0.6468], ["N", 0.5622, 0.6255, 0.9548], ["Al", 0.0763, 0.9162, 0.8858], ["Ga", 0.7677, 0.0233, 0.6584], ["O", 0.0482, 0.747, 0.5599], ["O", 0.89, 0.8587, 0.8148], ["Ga", 0.9918, 0.7049, 0.7006], ["O", 0.0799, 0.1248, 0.7524], ["Al", 0.2934, 0.2351, 0.5509], ["O", 0.393, 0.4865, 0.8955], ["O", 0.8918, 0.087, 0.5428], ["N", 0.3744, 0.0988, 0.5672], ["N", 0.1005, 0.6197, 0.8121], ["O", 0.4337, 0.9651, 0.6434], ["O", 0.2563, 0.1523, 0.4636], ["O", 0.8407, 0.9755, 0.6121], ["O", 0.164, 0.6461, 0.4437], ["Ga", 0.3953, 0.7379, 0.5769], ["O", 0.1518, 0.5423, 0.9032], ["O", 0.2579, 0.5523, 0.7567], ["O", 0.4995, 0.8639, 0.9432], ["O", 0.86, 0.8742, 0.4451], ["Ga", 0.1906, 0.7495, 0.6404], ["O", 0.917, 0.4976, 0.865], ["O", 0.6416, 0.5375, 0.8726], ["Al", 0.0232, 0.6136, 0.5813], ["O", 0.4492, 0.7947, 0.5292], ["O", 0.9217, 0.0515, 0.6819], ["O", 0.1124, 0.8877, 0.7609], ["O", 0.0089, 0.7178, 0.9496], ["N", 0.6736, 0.8898, 0.6725], ["Al", 0.8849, 0.7953, 0.932], ["O", 0.5323, 0.3013, 0.861], ["Al", 0.6844, 0.6086, 0.9195], ["Al", 0.5362, 0.5597, 0.603], ["O", 0.0212, 0.2282, 0.6092], ["Ga", 0.1576, 0.2399, 0.6366], ["Ga", 0.1872, 0.8898, 0.7119], ["O", 0.7609, 0.2727, 0.4791], ["O", 0.2911, 0.0174, 0.7175], ["O", 0.1752, 0.3993, 0.8513], ["O", 0.7276, 0.1253, 0.829], ["Al", 0.804, 0.5527, 0.6399], ["Ga", 0.5961, 0.2039, 0.7012], ["Ga", 0.6374, 0.5853, 0.4996], ["Ga", 0.7907, 0.7846, 0.7764], ["N", 0.2913, 0.2365, 0.9037], ["O", 0.9572, 0.3196, 0.5162], ["O", 0.0362, 0.2891, 0.9423], ["Al", 0.1493, 0.1818, 0.9341], ["O", 0.2904, 0.9562, 0.9592], ["Ga", 0.2971, 0.0027, 0.603], ["O", 0.6694, 0.1178, 0.555], ["Ga", 0.9987, 0.9565, 0.6368], ["Ga", 0.4208, 0.3181, 0.6313], ["N", 0.7347, 0.3895, 0.8044], ["N", 0.506, 0.9748, 0.4809], ["Ga", 0.7107, 0.2725, 0.8475], ["N", 0.3244, 0.2638, 0.7658], ["Al", 0.1648, 0.0673, 0.4932], ["O", 0.0256, 0.4852, 0.4765], ["Al", 0.3934, 0.0734, 0.7616], ["Al", 0.4673, 0.2333, 0.9049], ["Al", 0.9774, 0.166, 0.7131], ["O", 0.7122, 0.0527, 0.9556], ["O", 0.6841, 0.4696, 0.6132], ["O", 0.145, 0.135, 0.9836], ["O", 0.1374, 0.6027, 0.6226], ["Al", 0.1633, 0.6724, 0.9359], ["O", 0.513, 0.5061, 0.4752], ["Ga", 0.0325, 0.1217, 0.5698], ["N", 0.0975, 0.9858, 0.5931], ["N", 0.8658, 0.8622, 0.9806], ["O", 0.5472, 0.263, 0.6023], ["Ga", 0.5103, 0.9982, 0.852], ["O", 0.3447, 0.7509, 0.8141], ["O", 0.0362, 0.0276, 0.4694], ["Al", 0.774, 0.0, 0.5632], ["O", 0.937, 0.7327, 0.7518], ["Ga", 0.2796, 0.6109, 0.8098], ["O", 0.4444, 0.2233, 0.6774], ["O", 0.6493, 0.3634, 0.712], ["O", 0.5054, 0.0532, 0.7208], ["O", 0.7023, 0.1757, 0.6573], ["Ga", 0.0317, 0.7823, 0.7965], ["Al", 0.8785, 0.409, 0.4807], ["Al", 0.7913, 0.822, 0.8583], ["O", 0.1611, 0.6074, 0.9841], ["Al", 0.1054, 0.524, 0.7637], ["O", 0.1247, 0.9085, 0.8337], ["O", 0.8648, 0.3975, 0.4284], ["Al", 0.2863, 0.8817, 0.8287], ["O", 0.1514, 0.1661, 0.5345], ["Ga", 0.505, 0.4594, 0.8558], ["Ga", 0.6104, 0.9683, 0.9224], ["N", 0.7983, 0.5219, 0.9448], ["O", 0.514, 0.7222, 0.6173], ["O", 0.2589, 0.7394, 0.6951], ["O", 0.6975, 0.7376, 0.7355], ["O", 0.8658, 0.4275, 0.6593], ["O", 0.8891, 0.2896, 0.7299], ["N", 0.2729, 0.3304, 0.6049], ["Ga", 0.6035, 0.8651, 0.5063], ["Ga", 0.9761, 0.3986, 0.6946], ["O", 0.6172, 0.5714, 0.5546], ["O", 0.8688, 0.686, 0.6657], ["O", 0.4792, 0.4687, 0.6443], ["O", 0.6679, 0.7287, 0.4735], ["O", 0.3973, 0.489, 0.8145], ["Al", 0.1439, 0.8628, 0.5605], ["Al", 0.7336, 0.7379, 0.6854], ["Ga", 0.1811, 0.2592, 0.735], ["Al", 0.5194, 0.166, 0.56], ["Ga", 0.7005, 0.2982, 0.6159], ["Al", 0.1403, 0.0248, 0.7895], ["O", 0.8724, 0.5734, 0.5903], ["O", 0.0328, 0.5436, 0.7173], ["O", 0.9263, 0.8788, 0.89], ["O", 0.8294, 0.315, 0.9837], ["Al", 0.2544, 0.0978, 0.8727], ["O", 0.2459, 0.3676, 0.5184], ["Ga", 0.8647, 0.4091, 0.9112], ["N", 0.3744, 0.3625, 0.4394], ["Al", 0.0919, 0.4011, 0.5172], ["Ga", 0.6026, 0.8923, 0.7259], ["O", 0.1747, 0.8118, 0.906]]}, "definitions": "The barrier for holes is the channel's valence edge less the insulator's, and that for electrons is the insulator's conduction edge less the channel's. By our own rule, the glass's valence edge passes over one filled level for every 20 anions, which in oxides usually puts it 0.2 to 0.7 eV under the highest, and with nitrogen can put it further. Its conduction edge passes over up to as many empty levels that are spread over fewer than ten atoms.", "run_times": ["r²SCAN and HSE06 on the channel's crystal in our DFT code (8 atoms): 44 s on 16 vCPUs (Intel Xeon).", "melt, quench and vibrations of the glass with PET-MAD, 6 runs (128 atoms): 2,276 to 3,330 s each on 4 vCPUs (AMD EPYC).", "r²SCAN relaxation of the glass in our DFT code, 6 runs (128 atoms): 139 to 602 s each on 16 vCPUs (AMD EPYC, Intel Xeon).", "levels of the glass in our DFT code, once with HSE06 and twice with dielectric-dependent PBE0, 6 runs (128 atoms): 248 to 465 s each on 16 vCPUs (AMD EPYC, Intel Xeon).", "melt and quench of the insulator on the channel with PET-MAD, 10 runs (263 atoms): 758 to 1,492 s each on 16 vCPUs (AMD EPYC, Intel Xeon).", "r²SCAN relaxation of the stack in our DFT code, 10 runs (263 atoms): 304 to 744 s each on 16 vCPUs (AMD EPYC, Intel Xeon)."]}